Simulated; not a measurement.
{"formula": "Mg2NiPt", "space_group": "Cmmm", "property": "Bader charges", "method": {"name": "r²SCAN, with Bader's analysis of the density", "program": "our DFT code", "known_error": "In our tests on over 100 crystals, our DFT code's and VASP's mean charges of an element differed by 0.01 e in the median, and by about 0.3 e at most, in perchlorates, where our DFT code's match a calculation with all the electrons."}, "notes": ["A Bader charge is not an oxidation state: in a salt it's usually smaller, and in an alloy it also counts how the atoms share the space.", "Our own script averages the atoms' charges, and gives any maximum of the density on a bond between two like atoms of a non-metal or metalloid to those atoms.", "Electrons between the atoms, as in an electride, count as an atom's unless the density has a maximum there.", "The values leave out spin–orbit coupling."], "structure": {"cell": {"a": 5.903, "b": 6.68, "c": 2.974}, "sites": [["Mg", "4e", 0.25, 0.25, 0], ["Ni", "2c", 0.5, 0, 0.5], ["Pt", "2d", 0, 0, 0.5]], "relaxed_in": "r²SCAN", "starting_structure": "a calculated one from the Alexandria database"}, "values": {"mean_charges_e": {"Mg": 1.59, "Ni": -1.11, "Pt": -2.08}, "mean_basin_volumes_Å3": {"Mg": 5.2, "Ni": 20.3, "Pt": 27.9}}, "ground_state": {"method": "r²SCAN", "program": "our DFT code", "energy_above_hull_meV_per_atom": 72, "magnetic_order": "none"}, "notes_on_the_results": {"notes": ["The remaining notes are on the crystal's structure and ground state.", "Another structure of this formula, one built by analogy with a form of Mg₂PdPt, in space group Fm-3m, lies 25 meV per atom below the crystal."]}, "run_times": {"this_property": ["Our DFT code, r²SCAN single point with Bader charges (4 atoms, 3,718 k-points): 51 s on 4 vCPUs (Intel Xeon)."]}}